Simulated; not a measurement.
{"formula": "Nb3AlB8", "space_group": "P6/mmm", "property": "optical response and colour of a metal", "method": {"name": "r²SCAN", "program": "dft", "known_error": "In our tests on 21 metals, its reflectance near 633 nm missed the measured one by 4 percentage points in the median, but by 19 to 28 in copper, TiN and AuAl₂, and in an earlier test by 38 in VN."}, "notes": ["The spectrum is that of independent particles, without local fields or spin–orbit coupling. The free electrons' damping isn't calculated, but taken as 0.1 eV. The transitions between bands are smeared by 0.1 eV, and their lifetimes, which would smooth peaks and dips, are left out.", "A reflectance is a flat surface's at normal incidence, and the colour is that of its mirror reflection in daylight. They and ε are means over polarisations. The film is free-standing and has that mean ε, and the sunlight is AM1.5G. The sphere is far smaller than the wavelength, and a value for a range is a mean over photon energy. The dip is the lowest clear local minimum from 390 to 750 nm, and its place is only rough.", "The lowest plasmon is taken as the first energy at which ε₁ rises through zero with an ε₂ under 2, or under 5 if that zero is sharp. The strongest peak of energy loss can lie far higher. Over 8 eV ε₁ often grazes zero, so the plasmon can be many eV wide, and another zero could have counted. Its energy hasn't been tested against measurement."], "structure": {"cell": {"a": 3.05, "c": 13.531}, "sites": [["Nb", "1a", 0, 0, 0], ["Nb", "2e", 0, 0, 0.2464], ["Al", "1b", 0, 0, 0.5], ["B", "4h", "1/3", "2/3", 0.1247], ["B", "4h", "1/3", "2/3", 0.3806]], "relaxed_in": "r²SCAN", "starting_structure": "a calculated one, made by putting other elements into a structure from the Materials Project or the Crystallography Open Database and relaxing it with the learned potential PET-OMat"}, "values": {"unscreened_plasma_energy_of_free_electrons_eV": 5.75, "least_unscreened_plasma_energy_over_polarisations_eV": 4.71, "polarisation_of_plasmon_and_onset": "across c", "lowest_plasmon_eV": 23.39, "interband_onset_eV": null, "reflectance_percent": {"450 nm": 50, "550 nm": 56, "633 nm": 57, "650 nm": 60}, "permittivity_at_633_nm": {"ε1": -4.0, "ε2": 20}, "dip_in_reflectance": {"wavelength_nm": 470, "reflectance_percent": 49}, "interband_ε2": {"0.5 eV": 72, "0.75 eV": 53, "1 eV": 32, "1.25 eV": 30, "1.5 eV": 26, "2 eV": 20, "3 eV": 14, "5 eV": 9.3}, "plasmonic_quality_−ε1/ε2_at_633_nm": 0.2, "colour_CIELAB": {"L*": 79, "a*": 1, "b*": 4, "C*": 4}, "sunlight_absorbed_by_an_opaque_piece_percent": 36, "daylight_through_a_10_nm_film_percent": 23, "width_of_hyperbolic_range_eV": 0.0, "absorption_of_a_small_sphere_in_water_um2_per_um3": {"400 to 700 nm": 15, "700 to 1350 nm": 4.5}, "mean_interband_ε2_from_800_to_2500_nm": 40}, "ground_state": {"method": "r²SCAN", "program": "dft", "energy_above_hull_meV_per_atom": 43, "magnetic_order": "none"}, "notes_on_the_results": {"notes": ["The free electrons' plasma energy is 5.75 eV (6.2 across c and 4.7 along c). The plasmon is given for light polarised across c, where the crystal conducts best. That polarisation's ε₁ first rises through zero at 2.52 eV, but with an ε₂ of 12 that is too damped to count as a plasmon. The lowest zero that is sharp, or has little loss, is the plasmon at 23.39 eV.", "Up to 8 eV, the mean ε₂ of the transitions between bands has a local peak of 12 at 7.3 eV. For light polarised across c, the ε₂ of the transitions between bands is already over 1 at 0.3 eV, the lowest energy that is looked at, so no onset is given. A clear window, in which it stays under 1 just above the plasmon, is looked for only where the plasmon lies under 5 eV.", "At 633 nm, depending on the polarisation, it reflects 54% across c and 63% along c, a contrast of 9 points.", "The absorption of a small sphere of it in water has no strong, clear peak between 0.5 and 5 eV, but rises to 45 μm² per μm³ by 5 eV. The sphere's plasmon needs ε₁ near −3.5 and a small ε₂.", "From 2.53 eV to 3.78 eV, ε₁ is negative for one polarisation and positive for another, and that is the widest of several such stretches. But to count as hyperbolic it has to be larger in size than ε₂ in both, and no such range is 0.05 eV wide. Within that stretch it comes nearest at 2.80 eV, where ε is 2.4 + 14i across c and −9.6 + 26i along c."]}, "run_times": {"this_property": ["r²SCAN single point with independent-particle optics (12 atoms, 784 k-points, 91 bands, k·p interpolation between the k-points): 51 s on 4 vCPUs (AMD EPYC)."]}}